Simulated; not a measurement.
{"formula": "LaY5Al4", "space_group": "P4/mmm", "property": "relaxed structure and formation energy", "method": {"name": "r²SCAN", "program": "dft", "known_error": "On alloys and other crystals with few anions or none in our tests, it missed measured formation enthalpies by 0.05 eV per atom and volumes by 1.5% on average. Its competing phases and elements may have used any of our builds. Put on one zero, their energies agreed within 0.13 meV per atom in nine of ten, but about one magnetic run in fifty ended in another state."}, "notes": ["A learned potential took the relaxation's first steps, and DFT finished it. No distortion of lower symmetry was looked for, except any that an order of spins or orbitals brings, so the crystal may be unstable against one.", "The hull is built from a list of measured and predicted phases of these elements, in the same method. Most of those were relaxed by a learned potential and then loosely by DFT, which in a few left the potential's cell as it was.", "In our tests the cohesive energies of 22 transition metals missed by 0.4 eV per atom on average, and a compound carries its elements' errors in proportion.", "The states at the Fermi level are averaged over about 0.1 eV.", "A label such as Y1 counts that element's sites, in the structure's order.", "The formation energy is relative to double hcp La, hcp Y (ferromagnetic in r²SCAN, unlike the real metal; the moments lower that metal by about 40 meV per Y atom) and fcc Al.", "Our list of phases has no other structure of this formula, so none was compared."], "values": {"formation_energy_eV_per_atom": -0.349, "energy_above_hull_meV_per_atom": 48, "cohesive_energy_eV_per_atom": 4.24, "band_gap_eV": 0.0, "states_at_fermi_level_per_eV_per_atom": 0.52, "unenhanced_sommerfeld_coefficient_mJ_per_K2_per_mol_of_atoms": 1.23, "density_g_per_cm3": 4.43, "volume_Å3_per_atom": 25.92, "magnetic_order": "none", "dimensions_of_bonding": 3, "is_polar": false, "nearest_neighbours_Å": {"Y–Al": 3.11, "La–La": 3.59}, "neighbours": {"La": "4 La at 3.59 Å and 8 Y at 3.77 Å [cuboctahedron]", "Y1": "8 Al at 3.12 Å and 6 Y (4 at 3.59 and 2 at 3.62 Å)", "Y2": "4 Al at 3.11 Å, 5 Y (4 at 3.59 and 1 at 3.64 Å) and 4 La at 3.77 Å", "Y3": "8 Al (4 at 3.12 and 4 at 3.14 Å) and 6 Y (4 at 3.59, 1 at 3.62 and 1 at 3.64 Å)", "Al1": "8 Y (4 at 3.11 and 4 at 3.14 Å)", "Al2": "8 Y at 3.12 Å [cube]"}, "shortest_distances_of_other_pairs_Å": {"Al–Al": 3.59}, "lowest_mixture_of_other_formulas": [{"formula": "Y3Al2", "space_group": "I4/mcm", "share_of_atoms": 0.833, "formation_energy_eV_per_atom": -0.4, "structure_is_by_analogy": true}, {"formula": "LaAl", "space_group": "Cmcm", "share_of_atoms": 0.1, "formation_energy_eV_per_atom": -0.466, "structure_is_from": "the Materials Project"}, {"formula": "La3Al", "space_group": "P6_3/mmc", "share_of_atoms": 0.067, "formation_energy_eV_per_atom": -0.259, "structure_is_from": "the Materials Project"}], "energy_above_that_mixture_meV_per_atom": 48}, "structure": {"cell": {"a": 3.59, "c": 20.114}, "sites": [["La", "1a", 0, 0, 0], ["Y", "1d", 0.5, 0.5, 0.5], ["Y", "2h", 0.5, 0.5, 0.1387], ["Y", "2h", 0.5, 0.5, 0.3199], ["Al", "2g", 0, 0, 0.228], ["Al", "2g", 0, 0, 0.4098]], "relaxed_in": "r²SCAN", "before_relaxation": {"source": "a calculated one from the Alexandria database", "space_group": "P4/mmm", "cell": {"a": 3.582, "c": 20.049}, "sites": [["La", "1a", 0, 0, 0], ["Y", "1d", 0.5, 0.5, 0.5], ["Y", "2h", 0.5, 0.5, 0.1359], ["Y", "2h", 0.5, 0.5, 0.3185], ["Al", "2g", 0, 0, 0.2257], ["Al", "2g", 0, 0, 0.4089]]}}, "notes_on_the_results": {"notes": ["The relaxed crystal is itself among the listed phases, one from Alexandria.", "No lower state came from starting with parallel or opposed spins."]}, "run_times": {"relaxation_and_ground_state": ["The learned potential PET-MAD, first guess at the structure, which DFT may not use (10 atoms): 11 s on 4 vCPUs (AMD EPYC).", "r²SCAN single point, 8 runs (10 atoms): from 10 s (128 k-points, light settings) to 21 s (128 k-points, spin-polarised, light settings) on 4 vCPUs (AMD EPYC), summing to 2.2 min.", "r²SCAN single point, 4 runs (20 atoms, spin-polarised, light settings): from 8 s to 14 s (both of those: 64 k-points) on 16 vCPUs (AMD EPYC), summing to 41 s.", "r²SCAN relaxation (10 atoms, 144 k-points, 5 steps): 7 s on 16 vCPUs (AMD EPYC).", "r²SCAN single point with band energies (10 atoms, 162 k-points, bands at 100 k-points): 9 s on 16 vCPUs (AMD EPYC).", "Together these used 25 vCPU-minutes."]}}